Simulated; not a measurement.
{"formula": "BaBe2N2", "space_group": "I4/mcm", "property": "elastic stiffness", "method": {"name": "r²SCAN, from the stresses under strains of about 1% with the atoms relaxed, at 0 K", "program": "dft", "known_error": "In our tests of r²SCAN on semiconductors and insulators without moments, the bulk modulus was typically 6% from the measured one (167 crystals), and the shear modulus 4%, mostly too high (57)."}, "notes": ["The constants are the independent ones, in Voigt's notation, with x along a and y in the plane of a and b.", "The first three moduli are a polycrystal's, as Hill's means of Reuss's and Voigt's bounds, and they give the sound speeds and the Debye temperature. The hydrostatic bulk modulus is a single crystal's, in the limit of zero pressure. The minimum conductivity is Cahill's estimate of what vibrations alone would carry in the same solid fully disordered, at high temperature, and isn't the crystal's.", "An elastically stable crystal can still have unstable vibrations.", "The remaining notes are on the crystal's structure and ground state.", "The gap in r²SCAN is typically 20 to 30% too narrow, by our tests."], "values": {"bulk_modulus_GPa": 105, "shear_modulus_GPa": 63.6, "young_modulus_GPa": 159, "poisson_ratio": 0.25, "elastically_stable": true, "elastic_constants_GPa": {"C11": 234, "C12": 137, "C13": 31.7, "C33": 146, "C44": 39.7, "C66": 144}, "density_g_per_cm3": 4.53, "hydrostatic_bulk_modulus_GPa": 97.4, "bulk_modulus_bounds_GPa": [97.4, 113], "shear_modulus_bounds_GPa": [55.0, 72.3], "universal_anisotropy_index": 1.7, "bulk_over_shear_modulus": 1.65, "young_moduli_along_x_y_z_GPa": [152, 152, 141], "linear_compressibilities_along_x_y_z_per_TPa": [2.19, 2.19, 5.89], "longitudinal_sound_speed_km_per_s": 6.47, "transverse_sound_speed_km_per_s": 3.75, "mean_sound_speed_km_per_s": 4.16, "debye_temperature_K": 521, "minimum_lattice_thermal_conductivity_W_per_m_K": 1.4}, "structure": {"cell": {"a": 5.645, "c": 8.434}, "sites": [["Ba", "4a", 0, 0, 0.25], ["Be", "8h", 0.1283, 0.6283, 0], ["N", "8h", 0.3337, 0.8337, 0]], "relaxed_in": "r²SCAN", "starting_structure": "a calculated one from the Materials Project"}, "ground_state": {"method": "r²SCAN", "program": "dft", "energy_above_hull_meV_per_atom": 0, "magnetic_order": "none"}, "run_times": {"this_property": ["r²SCAN relaxation in a fixed cell for the elastic constants, 2 runs (10 atoms, 5×5×5 k-mesh): 5 s (5 steps) and 6 s (4 steps) on 16 vCPUs (AMD EPYC).", "r²SCAN relaxation in a fixed cell for the elastic constants, 3 runs (10 atoms, 5×5×5 k-mesh): from 4 s (1 step) to 16 s (4 steps) on 4 vCPUs, summing to 31 s.", "Together these used 5.0 vCPU-minutes."]}}